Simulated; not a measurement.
{"formula": "Tl3PmAc2Se6", "space_group": "C2/m", "property": "effective masses", "method": {"name": "r²SCAN+rVV10 without spin–orbit coupling or phonons, as the bare bands' conductivity masses, averaged over each edge's carriers at 300 K", "program": "Our DFT code and BoltzTraP2 26.3.1", "known_error": "We have no test with 4f electrons in the core, and in our tests against HSE06 with spin–orbit coupling, r²SCAN's mean masses were 8% off for the electrons of 12 semiconductors and 13% off for the holes of nine, which were mostly too light."}, "notes": ["A carrier's mass is the harmonic mean over directions.", "The distance to the next band is the least at one k-point, among the states within 0.1 eV of the edge.", "Spin–orbit coupling on its heavy atoms can change the masses markedly.", "Real 4f levels, which are left out, can lie within the gap, and then take the place of a band edge.", "Coordinates of k are in the reciprocal axes of the conventional cell.", "The remaining notes are on the crystal's structure and ground state.", "Pm is calculated as trivalent, with its 4f electrons held in the core, so their moment and levels are left out. Its PAW file is pslibrary's, regenerated with an added f projector that was set by agreement with VASP.", "The gap in r²SCAN+rVV10 is typically 20 to 30% too narrow, by our tests.", "The ground state's values with spin–orbit coupling are our DFT code's without it, plus the changes that VASP finds in r²SCAN, since our DFT code can't add it with our PAW files that hold 4f electrons in the core."], "values": {"electron_mass_mₑ": 0.83, "electron_masses_by_direction_mₑ": {"at 3° from a": 0.54, "along b": 0.86, "at 3° from the normal to the ab plane": 1.7}, "electron_density_of_states_mass_mₑ": 1.9, "effective_density_of_conduction_states_at_300_K_per_cm3": 6.5e+19, "conduction_bottom_at": "zone-boundary point k = (0.5, 0.5, −0.5)", "distance_to_the_next_conduction_band_eV": 0.07, "hole_mass_mₑ": 0.34, "hole_masses_by_direction_mₑ": {"normal to the ab plane": 0.24, "along a": 0.43, "along b": 0.43}, "hole_density_of_states_mass_mₑ": 0.34, "effective_density_of_valence_states_at_300_K_per_cm3": 4.9e+18, "valence_top_at": "zone-boundary point k = (0, 0, 0.5)", "distance_to_the_next_valence_band_eV": 0.98}, "structure": {"cell": {"a": 7.701, "b": 13.323, "c": 8.025, "beta": 108.61}, "sites": [["Tl", "2a", 0, 0, 0], ["Tl", "4g", 0, 0.3324, 0], ["Pm", "2d", 0, 0.5, 0.5], ["Ac", "4h", 0, 0.1665, 0.5], ["Se", "4i", 0.2539, 0, 0.7206], ["Se", "8j", 0.2321, 0.3403, 0.717]], "relaxed_in": "r²SCAN+rVV10", "starting_structure": "a calculated one from the Alexandria database"}, "ground_state": {"method": "r²SCAN+rVV10", "program": "our DFT code", "energy_above_hull_meV_per_atom": 25, "magnetic_order_without_4f_moments": "none"}, "run_times": {"this_property": ["Our DFT code, r²SCAN+rVV10 single point with band energies, 6 runs (12 atoms, 3×3×3 k-mesh): from 22 s (bands at 52 k-points) to 96 s (bands at 320 k-points) on 16 vCPUs (Intel Xeon), summing to 6.2 min.", "BoltzTraP2, band interpolation and Boltzmann transport (12 atoms, 4 bands, 650 irreducible k-points): 33 s on 4 vCPUs (AMD EPYC).", "Together these used 1.7 vCPU-hours."]}}